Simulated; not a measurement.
{"formula": "KZnF3", "space_group": "Pm-3m", "property": "relaxed structure and formation energy", "method": {"name": "r²SCAN", "program": "dft", "known_error": "On oxides and halides in our tests, it missed measured formation enthalpies by 0.07 eV per atom and volumes by 1% on average. Its competing phases and elements may have used any of our builds. Put on one zero, their energies agreed within 0.13 meV per atom in nine of ten, but about one magnetic run in fifty ended in another state."}, "notes": ["The hull is built from a list of measured and predicted phases of these elements, in the same method. Most of those were relaxed by a learned potential and then loosely by DFT, which in a few left the potential's cell as it was.", "The formation energy is relative to bcc K, hcp Zn and F₂ molecules.", "Our list of phases has no other structure of this formula, so none was compared.", "The gap of a halide in r²SCAN is typically 25 to 35% too narrow, by our tests."], "values": {"formation_energy_eV_per_atom": -2.836, "energy_above_hull_meV_per_atom": 0, "cohesive_energy_eV_per_atom": 3.83, "band_gap_eV": 4.64, "gap_is_direct": false, "least_direct_gap_eV": 6.61, "density_g_per_cm3": 4.05, "volume_Å3_per_atom": 13.25, "magnetic_order": "none", "dimensions_of_bonding": 3, "is_polar": false, "nearest_neighbours_Å": {"Zn–F": 2.02, "K–F": 2.86}, "neighbours": {"K": "12 F at 2.86 Å [KF₁₂ cuboctahedron]", "Zn": "6 F at 2.02 Å [ZnF₆ octahedron]", "F": "2 Zn at 2.02 Å (180° apart) and 4 K at 2.86 Å"}, "shortest_distances_of_other_pairs_Å": {"K–Zn": 3.5}, "lowest_mixture_of_other_formulas": [{"formula": "K4Zn3F10", "space_group": "I4/mmm", "share_of_atoms": 0.85, "formation_energy_eV_per_atom": -2.853, "structure_is_from": "Alexandria"}, {"formula": "ZnF2", "space_group": "P4_2/mnm", "share_of_atoms": 0.15, "formation_energy_eV_per_atom": -2.591, "structure_is_from": "the Materials Project"}], "energy_above_that_mixture_meV_per_atom": -22}, "measured": ["Measured at an unlisted temperature: a = 4.050 Å (Wyckoff, The Structure of Crystals, second edition, 1931; COD 5910077). Cells that old were often given in kX units, and so may be 0.2% too short. The relaxed volume is 0.3% smaller.", "The measured bulk modulus is 80 GPa, at room temperature, from the elastic constants, on a single crystal (assessed by Jones, thesis, 1976).", "The measured isotropic shear modulus is 39.2 GPa, at room temperature, from the elastic constants, on a single crystal (assessed by Jones, thesis, 1976).", "The measured melting point is 1143 K (quoted by Mousatov and Hartnoll, arXiv:1908.04792, 2019).", "The measured linear thermal expansion is 15 × 10⁻⁶/K, at room temperature, by x-ray diffraction (quoted by Rodriguez and Moreno, Journal of Physics C: Solid State Physics, 1986).", "The measured thermal conductivity of the lattice is 5.5 W/(m K), at room temperature, on a single crystal (quoted by Knoop, thesis, 2022).", "The measured highest infrared-active phonon that isn't an LO mode is 408 cm⁻¹, at room temperature, by infrared reflectivity, on a single crystal (Dubrovin et al., arXiv:2110.13026, 2021).", "The measured static permittivity is 8.6, at room temperature, by far-infrared reflectivity, on a single crystal (arXiv:2110.13026, 2021).", "The measured electronic permittivity is 2.17, at room temperature, by infrared reflectivity, on a single crystal (arXiv:2110.13026, 2021).", "The measured elastic constants are C₁₁ = 134.5 GPa, C₁₂ = 52.7 GPa and C₄₄ = 38.1 GPa, at room temperature (quoted by Vaitheeswaran et al., Journal of Physics: Condensed Matter, 2016).", "Measured: density 4.02 g/cm³ (perovskite).", "Measured: density 4.024 g/cm³ (cubic perovskite, 295 K, X-ray density).", "Measured: volume 13.29 Å³/atom (diffraction)."], "structure": {"cell": {"a": 4.046}, "sites": [["K", "1a", 0, 0, 0], ["Zn", "1b", 0.5, 0.5, 0.5], ["F", "3c", 0, 0.5, 0.5]], "relaxed_in": "r²SCAN", "before_relaxation": {"source": "a calculated one from the Open Quantum Materials Database", "space_group": "I4/mcm", "cell": {"a": 5.649, "c": 8.156}, "sites": [["K", "4b", 0, 0.5, 0.25], ["Zn", "4c", 0, 0, 0], ["F", "4a", 0, 0, 0.25], ["F", "8h", 0.2148, 0.7148, 0]]}}, "notes_on_the_results": {"notes": ["DFT reaches this structure both by itself and after a learned potential has taken the relaxation's first steps. No distortion of lower symmetry was looked for, except any that an order of spins or orbitals brings, so the crystal may be unstable against one.", "The crystal's relaxation began in space group I4/mcm with 10 atoms in the primitive cell, and ended within 0.03 Å of the higher symmetry of space group Pm-3m.", "Through its 6 F, Zn shares corners with 6 Zn (Zn–F–Zn 180°). That count leaves out K.", "The relaxed crystal is itself among the listed phases, one from the Materials Project, and the Materials Project or the COD lists a sample in its space group.", "No moments survive from a start with parallel spins.", "The band gap is indirect, from R to Γ. The least direct gap lies at Γ."]}, "run_times": {"relaxation_and_ground_state": ["The learned potential PET-MAD, first guess at the structure, which DFT may not use (10 atoms): 11 s on 4 vCPUs (Intel Xeon).", "r²SCAN single point, 4 runs: from 4 s (5 atoms, 9×9×9 k-mesh) to 6 s (5 atoms, 128 k-points, spin-polarised) on 4 vCPUs (Intel Xeon), summing to 21 s.", "r²SCAN relaxation, 3 runs: from 6 s (5 atoms, 128 k-points, 2 steps) to 12 s (10 atoms, 75 k-points, 6 steps) on 4 vCPUs (Intel Xeon), summing to 29 s.", "r²SCAN relaxation (10 atoms, 7×7×7 k-mesh, 2 steps): 7 s on 16 vCPUs (Intel Xeon).", "r²SCAN single point with band energies, 2 runs (5 atoms, 128 k-points): 4 s (bands at 4 k-points) and 6 s (bands at 49 k-points) on 4 vCPUs (Intel Xeon).", "Together these used 6.6 vCPU-minutes."]}}